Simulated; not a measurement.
{"formula": "BaCuMgSe3", "space_group": "Cmcm", "property": "electric field gradients and quadrupole couplings", "method": {"name": "r²SCAN", "program": "dft", "known_error": "In our tests on 74 crystals, 83 quadrupole couplings of various elements lay typically 10% from the measured ones, and within 25% four times in five, though small ones can be far off."}, "notes": ["The gradients are for atoms at rest. Vzz is the tensor's principal value of largest size. A coupling is the size of eQVzz/h, for the isotope's tabulated quadrupole moment Q (Stone, IAEA, INDC(NDS)-0833, 2021). A site's number counts its element's sites in the structure's order."], "caution": "Some of these results are doubtful; see the notes after them.", "structure": {"cell": {"a": 4.118, "b": 13.56, "c": 10.428}, "sites": [["Ba", "4c", 0, 0.2506, 0.25], ["Cu", "4c", 0, 0.5359, 0.25], ["Mg", "4a", 0, 0, 0], ["Se", "4c", 0, 0.9433, 0.25], ["Se", "8f", 0, 0.3681, 0.5549]], "relaxed_in": "r²SCAN", "starting_structure": "a calculated one from the Alexandria database"}, "values": {"sites": {"Ba": {"Vzz_1e21_V_per_m2": -1.35, "asymmetry": 0.29, "isotope": "137Ba", "quadrupole_coupling_size_MHz": 7.7, "highest_NQR_line_MHz": 3.9}, "Cu": {"Vzz_1e21_V_per_m2": 1.5, "asymmetry": 0.88, "Vzz_axis": "along a", "isotope": "63Cu", "quadrupole_coupling_size_MHz": 7.98, "highest_NQR_line_MHz": 4.48}, "Mg": {"Vzz_1e21_V_per_m2": -0.15, "asymmetry": 0.1, "isotope": "25Mg", "quadrupole_coupling_size_MHz": 0.714, "highest_NQR_line_MHz": 0.214}, "Se1": {"Vzz_1e21_V_per_m2": 9.43, "asymmetry": 0.64}, "Se2": {"Vzz_1e21_V_per_m2": 12.1, "asymmetry": 0.28}}}, "ground_state": {"method": "r²SCAN", "program": "dft", "energy_above_hull_meV_per_atom": 71, "magnetic_order": "none"}, "notes_on_the_results": {"notes": ["At Cu, a coarser mesh of k-points changes the gradient by 9%.", "By Löwdin's projections, Cu's d orbitals hold 9.67 electrons, and dxy + dx²−y² − (dxz + dyz)/2 − dz² is +0.03, with z along the axis of Vzz. These counts move charge from anions to cations, so they compare only between sites with like neighbours, and to about 0.03 electron. A positive imbalance makes Vzz more positive, but uneven p orbitals, which aren't counted, often outweigh it.", "At Ba, Mg, Se1 and Se2, a coarser mesh of k-points may change the gradient by up to a quarter, or by 0.04 × 10²¹ V/m² where it is small.", "Where the asymmetry is near 1, Vzz's sign and axis say little."]}, "run_times": {"this_property": ["r²SCAN single point with electric field gradients (12 atoms, 648 k-points): 25 s on 16 vCPUs (AMD EPYC).", "r²SCAN single point with electric field gradients (12 atoms, 288 k-points): 47 s on 4 vCPUs (AMD EPYC).", "r²SCAN single point (12 atoms, 288 k-points): 68 s on 4 vCPUs (AMD EPYC).", "Together these used 14 vCPU-minutes."]}}